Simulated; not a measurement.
{"formula": "Mn4GaSnC2", "space_group": "P-6m2", "property": "magnetocrystalline anisotropy and orbital moments", "method": {"name": "r²SCAN with spin–orbit coupling, in the projected form, by second variation, summed by tetrahedra", "program": "dft", "known_error": "On 20 ferromagnetic metals in our tests, given their measured structures and orders, it had the measured easy direction for 16 and the anisotropy constant within a factor of two for 10, but another order can reverse its sign. r²SCAN has no unique form for spins that can tilt. On 60 random magnets with small cells, in the DFT code but with smearing, older PAW data and coarser k-meshes, the spin–orbit part in its multicollinear form, which we trust less, differed from the projected form's by a median of 21%, and had the other sign for 6. In the projected form, second variation came within 10% of self-consistent runs for 56 of the 58 of those that had both."}, "notes": ["The anisotropy is for 0 K, and includes the dipolar energy. We haven't tested the orbital moments against measurements.", "The remaining notes are on the crystal's structure and ground state.", "r²SCAN puts grey tin, the reference for Sn, about 0.1 eV per atom too far below white tin, the metal (against the real difference in Mehl et al., arXiv:2010.07168). So a metal's formation energy can be about 0.1 eV too high for each Sn atom, as our fit to measured intermetallics also finds, with a wide scatter. That changes its energy above the hull only where elemental Sn is a competing phase.", "r²SCAN can give a metal moments that are too large, or that the real one lacks, and can choose the wrong order."], "structure": {"cell": {"a": 3.002, "c": 12.739}, "sites": [["Mn", "2g", 0, 0, 0.3166], ["Mn", "2h", "1/3", "2/3", 0.1592], ["Ga", "1a", 0, 0, 0], ["Sn", "1d", "1/3", "2/3", 0.5], ["C", "2i", "2/3", "1/3", 0.2378]], "relaxed_in": "r²SCAN", "starting_structure": "a calculated one from the Open Quantum Materials Database"}, "values": {"anisotropy_constant_MJ_per_m3": 0.15, "anisotropy_energy_meV_per_magnetic_atom": 0.023, "easy_axis": "c", "direction_is_clear_of_the_k_point_error": true, "orbital_moments_μB": {"spins along c": {"Mn1": 0.027, "Mn2": 0.023}, "spins along a": {"Mn1": 0.03, "Mn2": 0.023}}}, "ground_state": {"method": "r²SCAN", "program": "dft", "energy_above_hull_meV_per_atom": 94, "magnetic_order": "antiferromagnetic"}, "notes_on_the_results": {"notes": ["In the calculated order, spins are parallel out to 4.00 Å, and opposed in all of the Mn2–Mn2 pairs at 4.06 Å and in none of the Mn1–Mn1 pairs at 4.67 Å. An element's sites are numbered as they come in the structure. The real crystal's pattern can be another.", "Spin–orbit coupling is added to the collinear state by second variation. In r²SCAN the spin moments within atomic spheres are Mn1 ±2.56, Mn2 ±2.43, C ±0.30 μB.", "The easy axis is c. Spins at right angles to it, along a, cost 0.0229 meV per magnetic atom more, so K = 0.147 MJ/m³, to within about 0.044 from the k-points and how they are summed.", "In meV per magnetic atom, the energy along a less that along c is made of +0.133 from spin–orbit coupling in second variation with smearing, +0.003 from removing the smearing and −0.113 from the dipolar fields between the atoms (without a sample's shape). Half the change in each element's spin–orbit energy is Mn +0.169, Ga +0.007, Sn −0.048, C +0.000. That splits what two elements cause together equally between them, and would add up to the first part if second order were exact.", "Orbital moments are means over a site's atoms, projected on orthogonalised (Löwdin) atomic orbitals, in second variation, and positive where parallel to the atom's spin.", "The dipolar part is summed over the spin density of the run without spin–orbit coupling. It leaves out each atom's field on itself, taking an atom to be all the points that lie nearest to it. With touching spheres as the atoms, it would be −0.108 meV per magnetic atom, in place of −0.113.", "In its projected form, r²SCAN sees the spin density only along the direction that is being tested, so a tilt of the spins away from that direction has no exchange field.", "The finest k-mesh has 7,776 points. The directions' energies are summed on it by tetrahedra, which have no smearing but converge more slowly with the k-mesh. The density, the spin and orbital moments and the elements' shares have a Gaussian smearing of 0.1 eV. The PAW data and the cutoff, of 528 eV, are the defaults of the DFT code."]}, "run_times": {"this_property": ["r²SCAN single point (16 atoms, 288 k-points, spin-polarised): 2.3 min on 8 vCPUs (Intel Xeon).", "NumPy and SciPy, dipolar sum over the spin density: 20 s on 8 vCPUs (Intel Xeon).", "r²SCAN single point with force-theorem magnetic anisotropy, continued from the converged state, 3 runs (16 atoms, 288 k-points, spin-polarised): from 2.2 min to 17 min (7,776-point k-mesh for the non-self-consistent bands) on 8 vCPUs (Intel Xeon), summing to 29 min.", "Together these used 4.3 vCPU-hours."]}}